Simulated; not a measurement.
{"formula": "V3O5F3", "space_group": "Cc", "property": "relaxed structure and formation energy", "method": {"name": "r²SCAN+U (U = 1 eV on V)", "program": "dft", "known_error": "On oxides and halides with a U in our tests, it missed measured formation enthalpies by 0.03 eV per atom and volumes by 1% on average. Its competing phases and elements may have used any of our builds. Put on one zero, their energies agreed within 0.13 meV per atom in nine of ten, but about one magnetic run in fifty ended in another state."}, "notes": ["A learned potential took the relaxation's first steps, and DFT finished it. No distortion of lower symmetry was looked for, except any that an order of spins or orbitals brings, so the crystal may be unstable against one.", "The hull is built from a list of measured and predicted phases of these elements, in the same method. Most of those were relaxed by a learned potential and then loosely by DFT, which in a few left the potential's cell as it was.", "The energies of the metals with a U, and of O₂, F₂ and Cl₂, each have a shift that is fitted to measured formation enthalpies.", "In our tests on fluorides of Cr and Co, the method favoured the metal's higher valence by about 0.2 eV per metal atom, which bears on the energy above the hull.", "A label such as V1 counts that element's sites, in the structure's order.", "The formation energy is relative to V's fitted energy, O₂'s fitted energy and F₂'s fitted energy.", "Our list of phases has no other structure of this formula, so none was compared.", "In our tests on six oxides and oxyhalides of Ti or V with one d electron, the gap in r²SCAN with a U was 0.1 to 0.7 eV too narrow in three, but about 0.8 too wide in the three whose measured gaps are only 0.1 to 0.2 eV.", "r²SCAN+U can choose the wrong magnetic order, or give one to a crystal that really has none.", "A U can give moments to a compound with one d electron that really has none, as it does the metal SrVO₃, and VO₂, whose ions really pair."], "caution": "Some of these results are doubtful; see the notes after them.", "structure": {"cell": {"a": 8.982, "b": 11.379, "c": 4.89, "beta": 91.41}, "sites": [["V", "4a", 0, 0.0898, 0], ["V", "4a", 0.0137, 0.4036, 0.5782], ["V", "4a", 0.2632, 0.1648, 0.5588], ["O", "4a", 0.1328, 0.0711, 0.6992], ["O", "4a", 0.1382, 0.3035, 0.6678], ["O", "4a", 0.3915, 0.169, 0.8732], ["O", "4a", 0.3852, 0.3061, 0.4159], ["O", "4a", 0.4002, 0.0742, 0.3786], ["F", "4a", 0.1204, 0.4616, 0.2692], ["F", "4a", 0.1479, 0.1737, 0.2083], ["F", "4a", 0.4078, 0.4536, 0.8407]], "relaxed_in": "r²SCAN+U (U = 1 eV on V)", "before_relaxation": {"source": "a calculated one from the Alexandria database", "space_group": "Cc", "cell": {"a": 9.139, "b": 11.427, "c": 5.018, "beta": 91.28}, "sites": [["V", "4a", 0, 0.0863, 0], ["V", "4a", 0.0051, 0.4062, 0.5724], ["V", "4a", 0.2585, 0.1677, 0.553], ["O", "4a", 0.1246, 0.0683, 0.6896], ["O", "4a", 0.1304, 0.3035, 0.6599], ["O", "4a", 0.381, 0.168, 0.874], ["O", "4a", 0.3828, 0.3047, 0.425], ["O", "4a", 0.3963, 0.0726, 0.3791], ["F", "4a", 0.1138, 0.4602, 0.2632], ["F", "4a", 0.1459, 0.175, 0.206], ["F", "4a", 0.4013, 0.4534, 0.8361]]}}, "values": {"formation_energy_eV_per_atom": -2.591, "energy_above_hull_meV_per_atom": 47, "band_gap_eV": 0.8, "gap_is_direct": true, "least_direct_gap_eV": 0.8, "density_g_per_cm3": 3.85, "volume_Å3_per_atom": 11.35, "magnetic_order": "ferromagnetic", "kind_of_order_is_decided_in_this_method": true, "net_moment_μB_per_formula_unit": 2.0, "dimensions_of_bonding": 3, "is_polar": true, "nearest_neighbours_Å": {"V–O": 1.62, "V–F": 1.91}, "neighbours": {"V1": "3 O (1 at 1.62, 1 at 1.93 and 1 at 2.38 Å) and 3 F (2 at 1.91 and 1 at 1.94 Å) [VO₃F₃ octahedron, uneven bonds, angles 71 to 107°]", "V2": "4 O (3 at 1.65 to 1.83 and 1 at 2.39 Å) and 2 F at 1.93 and 2.02 Å [VO₄F₂ octahedron, uneven bonds, angles 67 to 106°]", "V3": "5 O at 1.74 to 2.08 Å and 1 F at 1.98 Å [VO₅F octahedron, uneven bonds, angles 78 to 108°]", "O1 and O5": "3 V (2 at 1.74 to 1.93 and 1 at 2.38 to 2.39 Å, the nearest two 132 to 134° apart)", "O2, O3 and O4": "2 V (1 at 1.62 to 1.68 and 1 at 1.90 to 2.08 Å) (145 to 148° apart)", "F1 and F3": "2 V at 1.91 to 2.02 Å (111 to 112° apart)", "F2": "2 V at 1.91 and 1.98 Å (141° apart)"}, "shortest_distances_of_other_pairs_Å": {"V–V": 3.19}, "lowest_mixture_of_other_formulas": [{"formula": "VOF2", "space_group": "Cc", "share_of_atoms": 0.545, "formation_energy_eV_per_atom": -2.88, "structure_is_from": "our own calculations"}, {"formula": "V3O7", "space_group": "C2/c", "share_of_atoms": 0.455, "formation_energy_eV_per_atom": -2.347, "structure_is_from": "the Materials Project"}], "energy_above_that_mixture_meV_per_atom": 47}, "notes_on_the_results": {"notes": ["Through its 3 O and 3 F, V1 shares edges with 2 V, and corners with 4 V (V–O/F–V 130 to 145°). Through its 4 O and 2 F, V2 shares edges with 2 V, and corners with 4 V (V–O–V 123 to 148°). Through its 5 O and 1 F, V3 shares corners with 8 V (V–O/F–V 123 to 148°).", "The relaxed crystal is itself among the listed phases, one from Alexandria.", "Occupations of the d shells' natural orbitals, out of 1 for each spin, with U = 1 eV on V: V1, majority 0.97, 0.35, 0.30, 0.28, 0.21 and minority 0.30, 0.23, 0.21, 0.20, 0.08; V2, majority 0.39, 0.34, 0.32, 0.30, 0.28 and minority 0.35, 0.33, 0.30, 0.27, 0.24; V3, majority 0.94, 0.35, 0.30, 0.26, 0.21 and minority 0.29, 0.26, 0.20, 0.17, 0.11.", "The electrons with a U may settle in several states, and this is the lowest that a search found in this cell.", "The band gap is direct, at Γ. Both edges of the gap belong to the majority spin. The valence bands are as high at the zone-boundary point k = (0, 1, 0), to within 0.01 eV. Here k is in the reciprocal axes of the conventional cell."]}, "run_times": {"relaxation_and_ground_state": ["The learned potential PET-OMat, first guess at the structure, which DFT may not use (22 atoms): 11 s on 4 vCPUs (Intel Xeon).", "r²SCAN+U single point, 5 runs (22 atoms): from 13 s (24 k-points, spin-polarised, light settings) to 38 s (45 k-points, spin-polarised) on 4 vCPUs (AMD EPYC), summing to 2.0 min.", "r²SCAN+U single point, 18 runs (spin-polarised): from 12 s (22 atoms, 54 k-points, light settings) to 60 s (44 atoms, 80 k-points) on 16 vCPUs (AMD EPYC), summing to 8.6 min.", "r²SCAN+U search for the lowest filling of the orbitals, 2 runs (22 atoms, 12 k-points, spin-polarised, light settings): 20 to 87 s each on 4 vCPUs (AMD EPYC).", "r²SCAN+U relaxation (22 atoms, 80 k-points, spin-polarised, 9 steps): 56 s on 16 vCPUs (AMD EPYC).", "r²SCAN+U single point with band energies, 2 runs (22 atoms, 160 k-points, spin-polarised): 23 s (bands at 11 k-points) and 56 s (bands at 131 k-points) on 16 vCPUs (AMD EPYC).", "Together these used 3.2 vCPU-hours."]}}